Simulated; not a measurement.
{"reaction": "WOF4(SMe2) → WOF4 + Me2S", "what": "Loss of SMe2 from (dimethyl sulfide)tetrafluorooxotungsten as a neutral molecule, in the gas", "ligands": {"SMe2": "dimethyl sulfide"}, "about": "Each species is calculated as one uncharged molecule in vacuum, in its lowest form found, whatever its form in a real solid, liquid or vapour. Molecules are chosen to fill series, and some have never been made.", "series": ["Loss of L from WOF4L as a neutral molecule, in the gas"], "method": {"program": "The DFT code, in Gaussian basis sets, with all electrons and scalar relativity (X2C).", "structures": "Shapes, conformers and spins were searched with the learned potential OrbMol-v2. The lowest few of each spin were then relaxed in PBE0-D3(BJ), which also gave the harmonic vibrations. That used x2c-TZVPPall on C and H, and the energies' basis on other atoms.", "energies": "Single points on those structures, each with a search for lower electronic states, in x2c-TZVPPall (quadruple zeta from K on) with added diffuse functions, and with no counterpoise correction. Open shells are unrestricted, and so is a singlet where that lowers it. Each species has the spin that is lowest in ωB97M-V, which is the main method. ωB97M(2) is a double hybrid.", "CCSD(T)": "On restricted Hartree–Fock orbitals, in x2c-TZVPPall, plus MP2's change on going to x2c-QZVPPall with added diffuse functions. Hf to Hg instead have cc-pwCVTZ-PP and cc-pwCVQZ-PP, with core potentials. The valence is correlated, with any shells just under it, and the rest is frozen. It isn't extrapolated to a complete basis.", "thermal_terms": "An ideal gas at 1 bar, of rigid rotors with PBE0-D3(BJ)'s unscaled harmonic vibrations. The entropy of modes under about 100 cm⁻¹ is damped by Grimme's formula. Only one conformer counts, so entropies and free energies of floppy molecules are rough. All the methods share these terms, and the spin–orbit shift.", "charges_and_bond_orders": "Intrinsic charges and spin populations come from the DFT code's own form of intrinsic atomic orbitals, and bond orders are Wiberg–Mayer indices in similar orbitals.", "spin_orbit_coupling": "Its shift is that of self-consistent two-component PBE0, in a triple-zeta basis with spin–orbit core potentials on heavy atoms. A light degenerate radical has its first-order lowering instead, and a free F, Cl or Br atom has its hydride's shift plus that lowering (an atom's from the DFT code's built-in PBE atom)."}, "check_against_measurements": "On 25 measured binding enthalpies of neutral ligands (mostly CO on transition metals, and amines and ethers on group 13), ωB97M-V is off by a mean of 13 kJ/mol (12%), and misses the marks that were set beforehand. Its changes between like molecules are 52% off, and 23 of the 27 clear ones have the right sign. The other methods' mean errors are PBE0-D3(BJ) 14% (a miss), r²SCAN-D4 17% (a miss), ωB97M(2) 27% (a miss), CCSD(T) 9.9% on 18. CCSD(T)'s leaves out 2 cases with a free Cu atom or opposed spins, withheld by a rule made after this check showed that such values can be far off.", "check_of_the_search": "Of 139 random reactions that were searched again, with 2.5 times the effort and other random starts, 0 of 263 species and 2 of 32 saddles came out over 4 kJ/mol lower. The largest fall in a barrier was 41 kJ/mol (13%). The reaction enthalpies moved by a mean of 0.1 kJ/mol (0.04%). That leaves out 1 whose repeat hadn't ended.", "products_less_reactants": {"enthalpy_at_298_K_kJ_per_mol": {"ωB97M-V": 77.5, "PBE0-D3(BJ)": 76.0, "r²SCAN-D4": 77.7, "ωB97M(2)": 82.8, "CCSD(T)": 80.7}, "agreement": "The 5 values agree on its sign. They span 7 kJ/mol, or 9% of ωB97M-V's.", "its_parts_kJ_per_mol": {"ωB97M-V electronic energy": 83.9, "spin–orbit shift": -0.3, "PBE0-D3(BJ) zero-point energy": -5.1, "heating to 298 K": -0.9}, "PBE0-D3(BJ)_entropy_at_298_K_J_per_mol_K": 155, "ωB97M-V_Gibbs_energy_at_1_bar_kJ_per_mol": {"298 K": 31, "500 K": -1, "700 K": -32}, "D3(BJ)_dispersion's_part_of_PBE0's_value_kJ_per_mol": 16.3}, "the_broken_bond_in_PBE0-D3(BJ)": {"ligand": "SMe2", "distances_Å": {"W–S": 2.841}, "bond_order": 0.23, "relaxed_force_constant_N_per_m": 53, "ligand's_intrinsic_charge_e": 0.17, "ligand's_Bader_charge_e": 0.14, "electronic_energy_to_part_the_unrelaxed_fragments_kJ_per_mol": 97, "their_relaxation_afterwards_kJ_per_mol": {"the rest": -14, "the ligand": -1}}, "ceilings_on_the_rate": {"method": "A rough ceiling, as no path was searched: the equilibrium constant, times the rate at which the two products would rejoin if every collision of hard spheres 5 Å across did so, and at most kT/h. A barrier to rejoining, a change of spin or the need to line up makes the real rate lower, perhaps by powers of ten. It's the forward rate alone, in the high-pressure limit, so a small molecule at a reactor's pressure can be far slower, and a surface far faster. The rates aren't checked against measurements, and an error of 10 kJ/mol changes one 8-fold at 300 °C. The methods share their entropies, whose error can be tenfold too, and isn't in the spread.", "200 °C": {"log10_of_the_rate_per_s": {"ωB97M-V": 9.4, "PBE0-D3(BJ)": 9.5, "r²SCAN-D4": 9.3, "ωB97M(2)": 8.8, "CCSD(T)": 9.0}, "spread_across_methods_in_powers_of_ten": 0.8, "in_ωB97M-V": {"set_by": "the products' parting", "ΔH_kJ_per_mol": 75, "log10_of_the_prefactor_of_exp(−ΔH/RT)_per_s": 17.6}}, "300 °C": {"log10_of_the_rate_per_s": {"ωB97M-V": 10.8, "PBE0-D3(BJ)": 11.0, "r²SCAN-D4": 10.8, "ωB97M(2)": 10.4, "CCSD(T)": 10.5}, "spread_across_methods_in_powers_of_ten": 0.6, "in_ωB97M-V": {"set_by": "the products' parting", "ΔH_kJ_per_mol": 73, "log10_of_the_prefactor_of_exp(−ΔH/RT)_per_s": 17.5}}, "400 °C": {"log10_of_the_rate_per_s": {"ωB97M-V": 11.8, "PBE0-D3(BJ)": 12.0, "r²SCAN-D4": 11.8, "ωB97M(2)": 11.4, "CCSD(T)": 11.6}, "spread_across_methods_in_powers_of_ten": 0.5, "in_ωB97M-V": {"set_by": "the products' parting", "ΔH_kJ_per_mol": 71, "log10_of_the_prefactor_of_exp(−ΔH/RT)_per_s": 17.4}}}, "species": [{"species": "WOF4(SMe2)", "name": "(dimethyl sulfide)tetrafluorooxotungsten", "formula": "C2H6F4OSW", "spin": "singlet", "starts_relaxed": {"by the learned potential": 40, "by DFT, until clearly higher": 1}, "in_PBE0-D3(BJ)": {"bonds_to_the_centre": [{"ligand": "O", "count": 1, "distances_Å": {"W–O": 1.675}, "bond_order": 1.92, "relaxed_force_constant_N_per_m": 987, "ligand's_intrinsic_charge_e": -0.49}, {"ligand": "F", "count": 3, "distances_Å": {"W–F": 1.864}, "bond_order": 0.72, "relaxed_force_constant_N_per_m": 429, "ligand's_intrinsic_charge_e": -0.48}, {"ligand": "F", "count": 1, "distances_Å": {"W–F": 1.85}, "bond_order": 0.75, "relaxed_force_constant_N_per_m": 467, "ligand's_intrinsic_charge_e": -0.46}, {"ligand": "SMe2", "count": 1, "distances_Å": {"W–S": 2.841}, "bond_order": 0.23, "relaxed_force_constant_N_per_m": 53, "ligand's_intrinsic_charge_e": 0.17}], "angles_degrees": {"F–W–F": [88, 158, 159], "F–W–O": [100, 101], "F–W–S": [78, 79, 80], "O–W–S": [179]}, "centre's_charge_e": {"intrinsic": 2.21, "Bader": 3.26}, "dipole_moment_D": 4.6, "highest_filled_level_eV": -7.88, "orbital_gap_eV": 4.71, "zero_point_energy_kJ_per_mol": 237.9, "entropy_at_298_K_J_per_mol_K": 468, "strongest_harmonic_infrared_bands_[cm⁻¹,km/mol]": [[270, 35], [670, 392], [716, 32], [1077, 226], [1465, 32]], "atoms_Å": "W 0.000 0.000 0.000; O 1.140 -1.226 0.035; F 0.162 0.550 -1.774; F 1.033 1.470 0.470; F -0.628 -0.042 1.740; F -1.521 -0.936 -0.509; C -0.961 3.443 -0.811; S -1.921 2.089 -0.126; C -2.891 1.622 -1.563; H -0.386 3.102 -1.670; H -0.282 3.781 -0.031; H -1.629 4.256 -1.092; H -3.550 2.443 -1.840; H -3.486 0.756 -1.280; H -2.236 1.356 -2.392"}}, {"species": "WOF4", "name": "tetrafluorooxotungsten", "formula": "F4OW", "spin": "singlet", "starts_relaxed": {"by the learned potential": 16, "by DFT, until clearly higher": 3}, "in_PBE0-D3(BJ)": {"bonds_to_the_centre": [{"ligand": "O", "count": 1, "distances_Å": {"W–O": 1.666}, "bond_order": 1.96, "relaxed_force_constant_N_per_m": 1038, "ligand's_intrinsic_charge_e": -0.49}, {"ligand": "F", "count": 4, "distances_Å": {"W–F": 1.843}, "bond_order": 0.77, "relaxed_force_constant_N_per_m": 486, "ligand's_intrinsic_charge_e": -0.45}], "angles_degrees": {"F–W–F": [86, 149], "F–W–O": [105]}, "centre's_charge_e": {"intrinsic": 2.3, "Bader": 3.28}, "dipole_moment_D": 0.4, "highest_filled_level_eV": -11.69, "orbital_gap_eV": 7.7, "zero_point_energy_kJ_per_mol": 34.0, "entropy_at_298_K_J_per_mol_K": 340, "strongest_harmonic_infrared_bands_[cm⁻¹,km/mol]": [[239, 43], [302, 13], [705, 451], [744, 46], [1106, 109]], "atoms_Å": "W 0.000 0.000 0.000; O -1.034 -1.286 0.222; F -0.773 1.410 0.900; F 1.381 -0.655 -1.030; F -0.579 0.834 -1.538; F 1.187 -0.078 1.408"}}, {"species": "Me2S", "name": "dimethyl sulfide", "formula": "C2H6S", "smiles": "CSC", "spin": "singlet"}], "run_times": ["search over shapes, conformers and spins, with the learned potential OrbMol-v2, 3 runs (6 to 15 atoms): 14 to 129 s each on 4 vCPUs (AMD EPYC).", "PBE0-D3(BJ) relaxations and vibrations, in the DFT code (15 atoms): 466 s on 8 vCPUs (AMD EPYC).", "single points in four functionals, with PBE0's charges and bond orders, in the DFT code (15 atoms): 206 s on 8 vCPUs (AMD EPYC).", "PBE0-D3(BJ) relaxations and vibrations, in the DFT code, 2 runs (6 to 9 atoms): 12 to 369 s each on 4 vCPUs (AMD EPYC).", "single points in four functionals, with PBE0's charges and bond orders, in the DFT code, 2 runs (6 to 9 atoms): 29 to 45 s each on 4 vCPUs (AMD EPYC).", "PBE0 single points without and with spin–orbit coupling, in the DFT code (15 atoms): 34 s on 8 vCPUs (Intel Xeon).", "CCSD(T) in a triple-zeta basis, and MP2 in a quadruple-zeta one, in the DFT code (15 atoms): 453 s on 32 vCPUs (AMD EPYC).", "PBE0 single points without and with spin–orbit coupling, in the DFT code, 2 runs (6 to 9 atoms): 4 to 8 s each on 4 vCPUs (AMD EPYC).", "CCSD(T) in a triple-zeta basis, and MP2 in a quadruple-zeta one, in the DFT code (6 atoms): 30 s on 16 vCPUs (AMD EPYC).", "CCSD(T) in a triple-zeta basis, and MP2 in a quadruple-zeta one, in the DFT code (9 atoms): 10 s on 8 vCPUs (AMD EPYC).", "PBE0-D3(BJ) single points of the two unrelaxed fragments, in the DFT code (6 atoms): 20 s on 4 vCPUs (AMD EPYC)."]}